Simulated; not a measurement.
{"formula": "VCrPt3", "space_group": "C2/c", "property": "electric field gradients and quadrupole couplings", "method": {"name": "r²SCAN", "program": "dft", "known_error": "These runs use the DFT code's usual PAW data, as the ground state did."}, "notes": ["The gradients are for atoms at rest. Vzz is the tensor's principal value of largest size. A coupling is the size of eQVzz/h, for the isotope's tabulated quadrupole moment Q (Stone, IAEA, INDC(NDS)-0833, 2021). A site's number counts its element's sites in the structure's order.", "Spin–orbit coupling is left out, which can move the gradients at and beside Pt. In our tests it moved some heavy elements' by next to nothing, and Bi's in Bi₂Se₃ by over half.", "The gradients are those of the magnetic state, whose order, uneven filling of the orbitals or slight distortion can give a site a gradient or an asymmetry that the structure's symmetry forbids. Where it makes a site's atoms differ, the largest is given. An NQR line leaves out the hyperfine field of that order, which would split it.", "The remaining notes are on the crystal's structure and ground state.", "r²SCAN puts the magnetic metals Cr, Fe and Co too low in energy beside many of their compounds, so one that has been made can seem unstable, most of all where that element is among its competing phases.", "r²SCAN can give a metal moments that are too large, or that the real one lacks, and can choose the wrong order."], "caution": "Some of these results are doubtful; see the notes after them.", "structure": {"cell": {"a": 4.708, "b": 13.919, "c": 4.698, "beta": 108.73}, "sites": [["V", "4e", 0, 0.1454, 0.25], ["Cr", "4e", 0, 0.3518, 0.25], ["Pt", "4e", 0, 0.5549, 0.25], ["Pt", "4e", 0, 0.7494, 0.25], ["Pt", "4e", 0, 0.9455, 0.25]], "relaxed_in": "r²SCAN", "starting_structure": "a calculated one from the Alexandria database"}, "values": {"sites": {"V": {"Vzz_1e21_V_per_m2": 2.09, "asymmetry": 0.23, "isotope": "51V", "quadrupole_coupling_size_MHz": 2.63, "highest_NQR_line_MHz": 0.56}, "Cr": {"Vzz_1e21_V_per_m2": -0.96, "asymmetry": 0.8, "isotope": "53Cr", "quadrupole_coupling_size_MHz": 3.48, "highest_NQR_line_MHz": 1.92}, "Pt1": {"Vzz_1e21_V_per_m2": 6.33, "asymmetry": 0.63, "Vzz_axis": "at 40° to its shortest bond (to V)"}, "Pt2": {"Vzz_1e21_V_per_m2": 4.93, "asymmetry": 0.52, "Vzz_axis": "at 86° to its shortest bond (to Pt)"}, "Pt3": {"Vzz_1e21_V_per_m2": 8.61, "asymmetry": 0.32, "Vzz_axis": "at 41° to its shortest bond (to V)"}}}, "ground_state": {"method": "r²SCAN", "program": "dft", "energy_above_hull_meV_per_atom": 60, "magnetic_order": "antiferromagnetic"}, "notes_on_the_results": {"notes": ["By Löwdin's projections in the DFT code, Pt1's d orbitals hold 8.96 electrons, and dxy + dx²−y² − (dxz + dyz)/2 − dz² is −0.01, with z along the axis of Vzz; Pt2's d orbitals hold 8.93 electrons, and dxy + dx²−y² − (dxz + dyz)/2 − dz² is −0.04, with z along the axis of Vzz; Pt3's d orbitals hold 8.96 electrons, and dxy + dx²−y² − (dxz + dyz)/2 − dz² is −0.01, with z along the axis of Vzz. These counts move charge from anions to cations, so they compare only between sites with like neighbours, and to about 0.03 electron. A positive imbalance makes Vzz more positive, but uneven p orbitals, which aren't counted, often outweigh it.", "The gradient at Pt1, Pt2 and Pt3 is what is left of large parts that cancel.", "At V and Cr, a coarser mesh of k-points may change the gradient by up to a quarter, or by 0.04 × 10²¹ V/m² where it is small.", "We haven't compared a gradient at Pt1, Pt2 and Pt3 with measurement, so the known error doesn't cover it.", "Where the asymmetry is near 1, Vzz's sign and axis say little.", "The remaining notes are on the crystal's structure and ground state.", "In its magnetic order, a distortion shifts atoms by up to 0.01 Å, which is averaged out in the structure that is given."]}, "run_times": {"this_property": ["r²SCAN single point with electric field gradients (20 atoms, 672 k-points, spin-polarised): 88 s on 60 vCPUs (Intel Xeon).", "r²SCAN single point with electric field gradients on a coarser k-mesh as a check (20 atoms, 315 k-points, spin-polarised): 4.6 min on 16 vCPUs (Intel Xeon).", "r²SCAN single point (20 atoms, 315 k-points, spin-polarised): 8.2 min on 16 vCPUs (Intel Xeon).", "Together these used 4.9 vCPU-hours."]}}